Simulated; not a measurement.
{"material": "Fm-3m Pt(100) on Fm-3m Cu(100)", "family": "joints between two conductors", "design": {"substrate": "Cu", "film": "Pt", "fit": 1}, "method": "One abrupt interface between two stoichiometric slabs in vacuum, at 0 K, with the film strained to the substrate. Indices are on the axes of each space group's standard setting. Each crystal was relaxed beforehand in r²SCAN+rVV10 in VASP. The learned potential PET-MAD ranked its faces and endings, and with D3 chose the arrangement, and but for magnetic metals and some other magnets set the film's thinning and inner displacements and each slab's far face, which DFT holds as they are. r²SCAN+rVV10 in our DFT code (PAW, 480 eV, dipole correction) relaxed up to 6 Å on each side of the interface, and the same atoms of each slab alone, for up to three pairs of endings. The values are those of the pair with the highest work of separation less the cost of its two cuts, which is the potential's less what the bare slabs gain in DFT.", "check_against_measurements": {"summary": "The works were compared with published values for 30 pairs. The 6 pairs of solid elements, whose values rest on estimated surface energies, were 0.27 J/m² off (root mean square), but the 24 of a metal on a carbide, nitride or boride, mostly measured as liquid drops and then raised by 28% (the median by which the solid metals' calculated surface energies exceed their liquids' measured surface tensions), were 1.3 J/m² too high on average, and their differences hardly beat predicting none (1.15 against 1.26 J/m²). The work functions of 41 faces, nearly all of elements, were 0.31 eV off, and 0.11 eV too low on average. Works between other compounds, and the distance, are unchecked. About a fifth of the library was added after this comparison: most of its magnets, ordered alloys and semimetals, every crystal of over 24 atoms, and those with Pr, Nd or a noble gas.", "properties": {"work of separation": {"bar": "missed, with an error in a change of 1.18 J/m², against a bar of 0.45 and 1.44 for predicting no change", "least_change_taken_as_resolved": "1.45 J/m²"}, "contact potential": {"bar": "missed, with an error in a change of 0.41 eV, against a bar of 0.30 and 0.82 for predicting no change", "least_change_taken_as_resolved": "0.45 eV"}}}, "warnings": ["Nothing tests how far the two crystals would react in time, or whether this interface could be grown. Other faces, endings or oxygen contents can give very different values."], "substrate": {"formula": "Cu", "space_group": "Fm-3m", "lattice_lengths_A": [3.569, 3.569, 3.569], "face": "(100)", "cells_in_the_ending": 1, "outer_planes_before_relaxing": "Cu, Cu at 1.8 Å", "bare_work_function_eV": 4.6}, "film": {"formula": "Pt", "space_group": "Fm-3m", "lattice_lengths_A": [3.935, 3.935, 3.935], "face": "(100)", "cells_in_the_ending": 1, "outer_planes_before_relaxing": "Pt, Pt at 2.0 Å", "note": "The lattice lengths are the unstrained crystal's, and the bare levels the strained film's.", "bare_work_function_eV": 5.81}, "fit": "4 cells of Pt(100) on 5 of Cu(100), with [01-1] along [01-3], in 31.9 Å² and 59 atoms; the film is strained by +1.4% and +1.4% in the plane and −2.3% along its normal", "values": {"work_of_separation_J_per_m2": 4.1, "shortest_distance_across_A": 2.43, "contact_potential_eV": 1.21}, "standard_errors": {}, "definitions": {"work_of_separation_J_per_m2": "The energy to part the interface into two relaxed slabs, with the film still strained.", "shortest_distance_across_A": "The shortest distance between an atom of the substrate and one of the film.", "contact_potential_eV": "The film's work function less the substrate's, on the bare faces that join."}, "search": ["the learned potential PET-MAD, with D3's dispersion, relaxed 32 placings, and has a work of separation of 4.22 J/m² for this one"], "other_endings": [], "bonding": "shortest distance across 2.43 Å (Pt–Cu, the film's atom first); contacts within 1.17 times their covalent radii and 0.7 Å of both atoms' shortest: Pt–Cu 37.7 per nm² at 2.43–2.76 Å", "structure": {"cell_A": [[2.524, 5.048, 0.0], [-5.048, 2.524, 0.0], [0.0, 0.0, 35.84]], "symbols": "Cu Cu Cu Cu Cu Cu Cu Cu Cu Cu Cu Cu Cu Cu Cu Cu Cu Cu Cu Cu Cu Cu Cu Cu Cu Cu Cu Cu Cu Cu Cu Cu Cu Cu Cu Pt Pt Pt Pt Pt Pt Pt Pt Pt Pt Pt Pt Pt Pt Pt Pt Pt Pt Pt Pt Pt Pt Pt Pt", "substrate_atoms": 35, "positions_from_the_learned_potential_A": [[-2.52, 2.52, 6.83], [-1.26, 3.78, 8.55], [-2.52, 2.52, 10.33], [-1.26, 3.79, 12.08], [-2.53, 2.53, 13.84], [-1.22, 3.77, 15.59], [-2.61, 2.58, 17.3], [-2.52, 5.05, 6.83], [-1.26, 6.31, 8.55], [-2.52, 5.05, 10.33], [-1.26, 6.31, 12.08], [-2.52, 5.04, 13.84], [-1.26, 6.31, 15.57], [-2.44, 4.98, 17.31], [-2.52, 7.57, 6.83], [-3.79, 3.78, 8.55], [-5.05, 2.52, 10.33], [-3.79, 3.79, 12.08], [2.52, 5.04, 13.84], [-3.82, 3.8, 15.59], [2.47, 4.96, 17.31], [0.0, 2.52, 6.83], [1.26, 3.78, 8.55], [0.0, 2.52, 10.33], [1.26, 3.79, 12.08], [0.0, 2.52, 13.81], [1.25, 3.75, 15.6], [0.0, 2.53, 17.56], [0.0, 5.05, 6.83], [-1.26, 1.26, 8.55], [0.0, 5.05, 10.33], [-1.26, 1.26, 12.08], [0.01, 5.05, 13.84], [-1.24, 1.3, 15.59], [0.07, 5.14, 17.31], [-1.26, 6.32, 29.01], [-3.15, 5.69, 27.14], [-1.26, 6.32, 25.23], [-3.16, 5.71, 23.31], [-1.26, 6.33, 21.29], [-3.26, 5.97, 19.39], [-2.52, 3.8, 29.01], [-4.41, 3.17, 27.14], [-2.52, 3.8, 25.23], [-4.4, 3.17, 23.31], [-2.52, 3.8, 21.43], [-4.13, 3.29, 19.38], [1.26, 5.06, 29.01], [-0.63, 4.43, 27.14], [1.26, 5.06, 25.23], [-0.65, 4.42, 23.31], [1.26, 5.06, 21.43], [-0.89, 4.32, 19.4], [0.0, 2.54, 29.01], [-1.89, 1.9, 27.14], [0.0, 2.53, 25.23], [-1.89, 1.88, 23.31], [0.0, 2.53, 21.36], [-1.77, 1.64, 19.39]], "relaxed_positions_A": [[-2.52, 2.52, 6.83], [-1.26, 3.78, 8.55], [-2.52, 2.52, 10.33], [-1.26, 3.79, 12.08], [-2.53, 2.53, 13.86], [-1.22, 3.77, 15.63], [-2.62, 2.59, 17.34], [-2.52, 5.05, 6.83], [-1.26, 6.31, 8.55], [-2.52, 5.05, 10.33], [-1.26, 6.31, 12.08], [-2.52, 5.04, 13.86], [-1.26, 6.31, 15.6], [-2.43, 4.98, 17.35], [-2.52, 7.57, 6.83], [-3.79, 3.78, 8.55], [-5.05, 2.52, 10.33], [-3.79, 3.79, 12.08], [2.51, 5.05, 13.86], [-3.82, 3.8, 15.63], [2.46, 4.96, 17.35], [0.0, 2.52, 6.83], [1.26, 3.78, 8.55], [0.0, 2.52, 10.33], [1.26, 3.79, 12.08], [0.0, 2.52, 13.84], [1.25, 3.75, 15.63], [0.0, 2.53, 17.62], [0.0, 5.05, 6.83], [-1.26, 1.26, 8.55], [0.0, 5.05, 10.33], [-1.26, 1.26, 12.08], [0.01, 5.05, 13.86], [-1.24, 1.3, 15.63], [0.07, 5.14, 17.35], [-1.26, 6.32, 29.05], [-3.15, 5.69, 27.18], [-1.26, 6.32, 25.27], [-3.15, 5.7, 23.37], [-1.26, 6.32, 21.4], [-3.22, 5.86, 19.47], [-2.52, 3.8, 29.05], [-4.41, 3.17, 27.18], [-2.52, 3.8, 25.27], [-4.4, 3.17, 23.37], [-2.52, 3.8, 21.46], [-4.24, 3.24, 19.46], [1.27, 5.06, 29.05], [-0.62, 4.43, 27.18], [1.27, 5.06, 25.27], [-0.64, 4.43, 23.37], [1.27, 5.06, 21.46], [-0.8, 4.35, 19.47], [0.01, 2.54, 29.05], [-1.89, 1.9, 27.18], [0.0, 2.53, 25.27], [-1.89, 1.9, 23.37], [0.01, 2.53, 21.44], [-1.81, 1.73, 19.47]], "largest_force_eV_per_A": 0.015}, "run_times": ["structure search with the learned potential PET-MAD and D3 (59 atoms): 90 s on 16 vCPUs (AMD EPYC).", "r²SCAN+rVV10 relaxation of a slab in our DFT code, 3 runs (24 to 59 atoms): 37 to 140 s each on 16 vCPUs (AMD EPYC, Intel Xeon).", "r²SCAN+rVV10 single point of a slab in our DFT code, 3 runs (24 to 59 atoms): 18 to 155 s each on 16 vCPUs (AMD EPYC)."]}